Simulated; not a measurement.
{"formula": "Bi2(SO4)(TeO3)2", "space_group": "C2/c", "property": "spin–orbit splittings at the band edges", "method": {"name": "r²SCAN with spin–orbit coupling", "program": "dft", "known_error": "In our tests on 11 semiconductors with no atom heavier than tellurium, r²SCAN's split-off energies were typically 5% under the measured ones (in Carrier and Wei, arXiv:cond-mat/0403409), while its gaps are usually too narrow, and its spin splittings have had only one test against measurement (Sakano et al., arXiv:1205.3005)."}, "notes": ["The bands, and so the gap, were made self-consistent with spin–orbit coupling, with no atom moved.", "The crystal has an inversion, which with time reversal keeps every level twofold, so no band's spins are split.", "Coordinates of k are in the reciprocal axes of the conventional cell.", "The remaining notes are on the crystal's structure and ground state.", "With spin–orbit coupling a gap in r²SCAN is usually too narrow, so it needn't be nearer the real one than the gap without."], "values": {"r²SCAN_gap_without_the_coupling_eV": 4.05, "r²SCAN_gap_with_the_coupling_eV": 3.67, "valence_top_at": "Γ", "conduction_bottom_at": "near k = (0.94, 0, −0.06)", "valence_spin_splitting_meV": 0, "valence_spin_splitting_coefficient_α_eV_Å": 0, "conduction_spin_splitting_meV": 0, "conduction_spin_splitting_coefficient_α_eV_Å": 0}, "structure": {"cell": {"a": 15.829, "b": 7.563, "c": 8.117, "beta": 112.79}, "sites": [["Bi", "8f", 0.1814, 0.1479, 0.1436], ["Te", "8f", 0.1139, 0.4263, 0.4647], ["S", "4e", 0, 0.8979, 0.25], ["O", "8f", 0.0128, 0.214, 0.9083], ["O", "8f", 0.0833, 0.0093, 0.2988], ["O", "8f", 0.1244, 0.3703, 0.2461], ["O", "8f", 0.1957, 0.2665, 0.6218], ["O", "8f", 0.2013, 0.3879, 0.0056]], "relaxed_in": "r²SCAN", "starting_structure": "a calculated one from the Materials Cloud three-dimensional crystals database, as copied in the data set Massive Atomic Diversity"}, "ground_state": {"method": "r²SCAN", "program": "dft", "energy_above_hull_meV_per_atom": 0, "magnetic_order": "none"}, "notes_on_the_results": {"notes": ["Without the coupling, neither edge is a threefold level that lies clear of the other bands, so no split-off energy is given.", "The remaining notes are on the crystal's structure and ground state.", "Without spin–orbit coupling, a wide gap in r²SCAN of an oxide of Bi is typically within about 10% of the measured edge of absorption."]}, "run_times": {"this_property": ["r²SCAN+SOC single point with band energies (30 atoms, 3×3×3 k-mesh, with a search for the band edges over many further k-points): 31 s on 16 vCPUs (Intel Xeon)."]}}